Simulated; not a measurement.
{"material": "amorphous SiO₂/largely crystalline HfO₂ with an oxide layer of 50% Dy and 50% Gd, at 3.6×10¹⁴ cations/cm²", "family": "thinner and thicker dipole layers between amorphous silica and largely crystalline hafnia", "design": {"dopant": "Dy", "codopant": "Gd", "share": 50, "cations": 4}, "added_cations_1e14_per_cm2": {"Dy": 1.81, "Gd": 1.81}, "method": "Learned potentials made this structure. NEP89 quenched the two films, and PET-MAD relaxed them, and then, with every mass set to 25 u, melted the middle of the stack at 5000 K, held it at 3200 K for 4.5 ps, cooled it to 1400 K in 9 ps and then to 100 K, and relaxed it. r²SCAN in VASP at 420 eV (PAW, Γ point, dipole correction) then relaxed it for up to 12 steps, towards 0.12 eV/Å. Atoms tagged 0 stayed where the potentials put them, and those tagged 2 moved as one body. A threshold shift is the vacuum step of a blank, which is the same stack with a layer of HfO₂, less this stack's. The learned potential is poor for open 4f shells, so it melted Y in place of Dy, and only the DFT relaxation tells the two apart. There Dy is trivalent, with its 4f electrons held in the core, so their levels are left out of the gap. The learned potential is poor for open 4f shells, so it melted Y in place of Gd, and only the DFT relaxation tells the two apart. There Gd is trivalent, with its 4f electrons held in the core, so their levels are left out of the gap. Our DFT code has no PAW file of Eu, Gd or Yb with 4f in the core, so VASP calculated these cells. The undoped ones are our DFT code's. The blank's layer has as many cations as this one. What HSE06 adds to the blank is taken from a blank with eight. No cell was tested for whether bonds still join the silica to the hafnia.", "check_against_measurements": "At this dose the method failed its check. With La, Al and Y, mean shifts from the blank were 0.165 V off, where predicting no shift gives 0.166, though the three came out in the measured order. From the stack with no layer, which wasn't the check's zero, they were 0.05 V off. The measured values were interpolated or scaled from other doses, and the other elements and quantities are unchecked at this one. Measured with Dy alone, in other stacks: about −0.25 V from a 1 nm cap, of which an unknown share reached the interface (Van Elshocht et al., Journal of Vacuum Science and Technology B 27, 209, 2009). Measured with Gd alone, in other stacks: about −0.35 V from a cap of unknown dose, though +0.11 V without the gate's silicon overlayer (Caraveo-Frescas et al., Applied Physics Letters, 2012).", "limits": "There is no silicon channel, gate metal or fixed charge, and the layer was put at the interface by hand. The potentials have no explicit long-range electrostatics. PET-MAD's energies favour large dipoles more than r²SCAN's do, so it probably exaggerates differences between layers. The slab's free faces can set its gap. The melt's height is fixed by an assumed volume for each oxide, which the added thickness mostly repeats.", "note": "This is one small glass. Its step scatters from glass to glass by 0.6 to 1.2 V, depending on the layer, so only the mean of many is a prediction. A state's shares are of its weight inside VASP's PAW spheres, and another division would give other shares.", "caution": "Some of these results are doubtful; see the notes after them.", "zero_of_the_shifts": "The blank only adds HfO₂ to HfO₂, which should shift nothing, yet its vacuum step lies 0.21 ± 0.05 V from that of the stack with no layer, for an unknown cause. So the zero of these shifts is unsure by about that much, and those from the blank were mostly more negative than the measured ones.", "threshold_shift_of_all_cells_V": {"mean": -0.305, "standard_error": 0.072, "cells": 127, "mean_from_the_stack_with_no_layer": -0.09}, "r2SCAN": {"vacuum_step_hafnia_less_silica_eV": -1.149, "slab_gap_eV": 3.79, "highest_filled_state_shares": {"O": 0.93, "Si": 0.0, "Hf": 0.06, "Dy": 0.0, "Gd": 0.01}, "lowest_empty_state_shares": {"O": 0.18, "Si": 0.0, "Hf": 0.64, "Dy": 0.17, "Gd": 0.01}, "threshold_shift_V": -0.383, "largest_force_left_eV_per_angstrom": 0.081, "dopants": {"Dy": {"effective_coordination_number": 4.92, "oxygen_bond_angstrom": 2.193, "share_of_its_oxygens_on_Si": 0.18, "share_of_its_oxygens_on_Hf": 1.0}, "Gd": {"effective_coordination_number": 5.57, "oxygen_bond_angstrom": 2.295, "share_of_its_oxygens_on_Si": 0.5, "share_of_its_oxygens_on_Hf": 0.8}}, "Si_O_Si_bridges": 43, "oxygens_on_one_Si": 10, "O_O_bonds": 0}, "structure_from_the_learned_potentials": {"cell_angstrom": [10.5, 10.5, 28.0], "elements": "O O O O O O Si O Si Si Si O O O O O Si Si Si O O O O O O Si Si Si O O O Si O O O O Si O O O O Si O O O O Si Si O O Si Si O O Si O O O O O Si Si Si Si O O O Si O O O Si O O Hf O O Hf Hf Hf O O O Hf O O O O Hf O O O Hf O O Hf O O O O Hf O Hf O O Hf O O O O O O Hf Hf Hf O Hf Hf O O O Hf Hf O Hf O O O Hf O Hf O O O O O O O O Hf Hf O O Hf O Dy O O O O Dy Gd O Gd", "tags": "0100011001001011101011011001110111101000011011110111000011000001101010102222111211211221221221212221112212222111221111111222111212112121212222111111111111", "positions_angstrom": [[2.609, 7.785, 8.273], [8.755, 3.447, 9.84], [5.663, 5.964, 8.49], [4.306, 8.141, 6.324], [8.296, 1.01, 6.161], [6.396, 8.203, 11.829], [9.344, 10.117, 12.053], [8.242, 5.737, 7.484], [5.286, 4.387, 8.423], [0.941, 4.496, 12.116], [10.488, 8.053, 6.438], [6.395, 3.799, 7.414], [4.029, 2.431, 12.106], [2.153, 3.563, 5.704], [5.868, 3.756, 9.814], [1.378, 9.991, 9.058], [5.21, 1.507, 11.562], [8.825, 5.439, 5.998], [1.324, 8.362, 9.051], [3.838, 4.085, 7.761], [4.911, 0.947, 10.124], [7.644, 3.637, 13.905], [0.274, 1.742, 5.994], [6.705, 2.292, 11.62], [5.074, 8.51, 14.004], [6.728, 1.001, 6.491], [0.624, 3.317, 6.239], [5.205, 9.052, 12.499], [7.709, 7.114, 9.742], [9.825, 0.367, 10.739], [6.477, 1.127, 8.119], [5.894, 0.094, 9.187], [1.985, 8.205, 13.273], [7.078, 9.769, 9.922], [7.282, 4.846, 11.719], [6.797, 8.0, 7.508], [0.003, 3.485, 9.389], [1.538, 8.068, 5.92], [9.853, 0.628, 8.189], [2.889, 5.972, 6.249], [6.051, 10.086, 6.067], [2.292, 8.877, 11.804], [0.785, 2.105, 9.732], [4.785, 4.361, 5.344], [5.596, 1.936, 15.145], [2.577, 4.544, 12.42], [3.729, 3.672, 13.179], [0.288, 0.596, 9.483], [9.567, 6.902, 5.7], [0.629, 4.496, 10.483], [7.534, 8.398, 10.714], [6.746, 4.875, 13.292], [9.976, 4.324, 5.669], [4.895, 9.647, 8.389], [7.15, 6.618, 8.302], [6.222, 2.207, 5.507], [2.04, 10.452, 11.716], [1.475, 8.014, 10.635], [7.487, 4.775, 5.235], [0.604, 3.731, 7.793], [3.409, 4.463, 6.227], [5.507, 8.925, 7.07], [6.265, 3.812, 5.793], [7.288, 3.612, 10.653], [3.92, 8.713, 11.603], [0.049, 7.833, 8.09], [10.424, 10.179, 13.254], [2.859, 7.511, 6.689], [8.919, 8.635, 11.515], [9.984, 9.557, 6.089], [5.459, 0.234, 12.582], [9.77, 0.587, 6.582], [8.889, 3.538, 20.751], [1.896, 8.789, 20.758], [7.139, 10.202, 21.236], [3.639, 1.143, 22.765], [0.224, 9.697, 19.053], [0.807, 0.578, 17.212], [1.966, 3.392, 18.6], [5.391, 2.29, 22.339], [5.145, 4.466, 13.339], [6.862, 8.169, 17.393], [3.645, 8.834, 22.716], [5.317, 9.172, 18.388], [7.376, 9.353, 14.946], [1.892, 6.067, 20.948], [7.142, 6.393, 22.76], [9.215, 7.081, 18.078], [7.141, 4.952, 21.235], [1.892, 3.539, 20.753], [1.461, 6.843, 18.117], [5.394, 3.536, 20.752], [3.64, 10.202, 21.239], [0.409, 1.912, 18.655], [8.891, 8.787, 20.754], [6.426, 7.667, 15.396], [0.143, 6.393, 22.762], [5.39, 0.815, 20.95], [7.142, 1.144, 22.76], [10.0, 8.307, 15.114], [0.601, 6.942, 14.292], [0.144, 4.493, 19.142], [8.89, 2.29, 22.336], [3.642, 3.585, 22.71], [1.701, 4.503, 17.001], [1.893, 7.538, 22.34], [1.892, 0.817, 20.95], [0.141, 1.145, 22.763], [3.643, 6.391, 22.761], [3.585, 10.042, 19.185], [3.889, 7.635, 18.402], [2.647, 1.84, 17.396], [0.141, 10.204, 21.239], [3.642, 4.952, 21.234], [8.727, 8.922, 18.443], [8.133, 0.31, 12.849], [3.92, 1.308, 15.876], [3.168, 6.044, 17.273], [1.943, 9.488, 16.917], [9.346, 10.29, 17.042], [0.45, 1.352, 15.419], [5.392, 7.539, 22.336], [1.891, 2.29, 22.338], [0.14, 8.835, 22.714], [9.159, 10.101, 14.962], [3.036, 0.191, 14.575], [9.084, 3.918, 17.091], [8.891, 0.814, 20.948], [2.086, 8.638, 18.738], [5.39, 8.787, 20.751], [7.03, 1.682, 13.892], [7.11, 10.069, 19.123], [5.392, 6.064, 20.946], [4.681, 6.872, 16.078], [7.139, 8.836, 22.71], [10.174, 5.5, 15.389], [7.141, 3.586, 22.712], [3.484, 4.735, 18.911], [0.138, 3.586, 22.709], [0.141, 4.954, 21.235], [8.892, 7.539, 22.339], [8.892, 6.066, 20.948], [7.024, 6.193, 14.158], [10.343, 5.62, 17.407], [0.386, 3.177, 12.936], [3.251, 8.609, 15.223], [4.736, 10.073, 16.695], [0.251, 5.813, 12.69], [2.131, 6.753, 15.563], [8.408, 1.569, 15.212], [9.024, 2.697, 18.744], [1.593, 1.252, 13.333], [3.123, 2.901, 14.46], [9.687, 3.391, 14.973]]}, "structure_after_r2SCAN": {"cell_angstrom": [10.5, 10.5, 28.0], "elements": "O O O O O O Si O Si Si Si O O O O O Si Si Si O O O O O O Si Si Si O O O Si O O O O Si O O O O Si O O O O Si Si O O Si Si O O Si O O O O O Si Si Si Si O O O Si O O O Si O O Hf O O Hf Hf Hf O O O Hf O O O O Hf O O O Hf O O Hf O O O O Hf O Hf O O Hf O O O O O O Hf Hf Hf O Hf Hf O O O Hf Hf O Hf O O O Hf O Hf O O O O O O O O Hf Hf O O Hf O Dy O O O O Dy Gd O Gd", "tags": "0100011001001011101011011001110111101000011011110111000011000001101010102222111211211221221221212221112212222111221111111222111212112121212222111111111111", "positions_angstrom": [[2.609, 7.785, 8.273], [8.796, 3.417, 9.828], [5.663, 5.964, 8.49], [4.306, 8.141, 6.324], [8.296, 1.01, 6.161], [6.497, 8.159, 11.855], [9.391, 10.094, 12.034], [8.242, 5.737, 7.484], [5.286, 4.387, 8.423], [1.013, 4.438, 12.09], [10.488, 8.053, 6.438], [6.395, 3.799, 7.414], [4.11, 2.34, 12.193], [2.153, 3.563, 5.704], [5.904, 3.75, 9.808], [1.362, 9.958, 9.066], [5.276, 1.437, 11.59], [8.825, 5.439, 5.998], [1.324, 8.334, 9.064], [3.838, 4.085, 7.761], [4.932, 0.918, 10.147], [7.675, 3.534, 13.925], [0.274, 1.742, 5.994], [6.758, 2.236, 11.606], [5.14, 8.418, 14.019], [6.728, 1.001, 6.491], [0.624, 3.317, 6.239], [5.275, 8.967, 12.518], [7.731, 7.091, 9.732], [9.86, 0.417, 10.758], [6.477, 1.127, 8.119], [5.906, 0.083, 9.188], [2.06, 8.12, 13.276], [7.086, 9.742, 9.914], [7.341, 4.782, 11.741], [6.797, 8.0, 7.508], [0.033, 3.469, 9.384], [1.538, 8.068, 5.92], [9.853, 0.628, 8.189], [2.889, 5.972, 6.249], [6.051, 10.086, 6.067], [2.367, 8.775, 11.802], [0.84, 2.089, 9.693], [4.785, 4.361, 5.344], [5.661, 1.824, 15.207], [2.651, 4.451, 12.402], [3.792, 3.613, 13.218], [0.303, 0.593, 9.475], [9.567, 6.902, 5.7], [0.692, 4.469, 10.466], [7.583, 8.378, 10.696], [6.808, 4.794, 13.311], [9.976, 4.324, 5.669], [4.895, 9.647, 8.389], [7.15, 6.618, 8.302], [6.222, 2.207, 5.507], [2.116, 10.348, 11.683], [1.524, 7.943, 10.63], [7.487, 4.775, 5.235], [0.604, 3.731, 7.793], [3.409, 4.463, 6.227], [5.507, 8.925, 7.07], [6.265, 3.812, 5.793], [7.322, 3.571, 10.647], [3.998, 8.61, 11.61], [0.049, 7.833, 8.09], [10.472, 10.113, 13.232], [2.859, 7.511, 6.689], [9.001, 8.631, 11.429], [9.984, 9.557, 6.089], [5.53, 0.147, 12.589], [9.77, 0.587, 6.582], [8.904, 3.386, 20.699], [1.911, 8.637, 20.706], [7.154, 10.051, 21.185], [3.654, 0.991, 22.713], [0.257, 9.578, 19.022], [0.836, 0.458, 17.202], [1.974, 3.268, 18.566], [5.406, 2.138, 22.287], [5.202, 4.42, 13.361], [6.894, 8.038, 17.388], [3.66, 8.682, 22.664], [5.343, 9.032, 18.368], [7.455, 9.232, 14.946], [1.907, 5.915, 20.897], [7.157, 6.242, 22.709], [9.285, 6.999, 18.038], [7.156, 4.801, 21.183], [1.907, 3.387, 20.702], [1.516, 6.707, 18.086], [5.409, 3.384, 20.7], [3.656, 10.05, 21.188], [0.411, 1.81, 18.607], [8.906, 8.635, 20.703], [6.476, 7.568, 15.398], [0.158, 6.241, 22.711], [5.405, 0.664, 20.899], [7.156, 0.992, 22.709], [10.124, 8.252, 15.103], [0.68, 6.856, 14.299], [0.168, 4.376, 19.108], [8.905, 2.138, 22.284], [3.658, 3.433, 22.658], [1.72, 4.376, 16.969], [1.908, 7.386, 22.289], [1.907, 0.665, 20.898], [0.156, 0.993, 22.711], [3.658, 6.24, 22.709], [3.61, 9.891, 19.148], [3.91, 7.512, 18.339], [2.672, 1.718, 17.384], [0.156, 10.052, 21.187], [3.657, 4.801, 21.183], [8.753, 8.815, 18.413], [8.168, 0.239, 12.855], [3.965, 1.199, 15.882], [3.215, 5.906, 17.238], [1.968, 9.377, 16.897], [9.381, 10.175, 17.022], [0.501, 1.216, 15.409], [5.407, 7.387, 22.285], [1.906, 2.138, 22.287], [0.156, 8.683, 22.662], [9.222, 10.002, 14.949], [3.127, 0.103, 14.555], [9.133, 3.842, 17.063], [8.906, 0.662, 20.896], [2.112, 8.503, 18.697], [5.405, 8.635, 20.7], [7.073, 1.59, 13.933], [7.125, 9.931, 19.091], [5.407, 5.913, 20.894], [4.749, 6.749, 16.061], [7.154, 8.684, 22.659], [10.228, 5.446, 15.385], [7.156, 3.435, 22.661], [3.493, 4.6, 18.883], [0.153, 3.434, 22.658], [0.156, 4.802, 21.184], [8.907, 7.387, 22.288], [8.907, 5.914, 20.897], [7.107, 6.102, 14.187], [10.396, 5.52, 17.391], [0.447, 3.111, 12.881], [3.314, 8.512, 15.242], [4.761, 9.947, 16.681], [0.343, 5.755, 12.688], [2.201, 6.641, 15.551], [8.456, 1.46, 15.221], [9.02, 2.585, 18.683], [1.671, 1.169, 13.302], [3.198, 2.856, 14.517], [9.77, 3.305, 14.947]]}, "notes_on_the_results": {"known_limit": "Where our DFT code holds a lanthanide's 4f shell in the core, it uses pslibrary's PAW files with an added f projector. That projector was set by agreement with VASP, so a repeat in VASP isn't wholly independent. "}, "run_times": ["melt and quench of 2 cells with the learned potential PET-MAD, 64 runs (154 atoms): 1,922 to 4,210 s each on 4 vCPUs (AMD EPYC, Intel Xeon).", "r²SCAN relaxation in VASP, 128 runs (154 atoms): 624 to 10,352 s each on 16 vCPUs (AMD EPYC, Intel Xeon).", "HSE06 single point in VASP, 4 runs (154 atoms): 999 to 1,909 s each on 16 vCPUs (AMD EPYC, Intel Xeon)."]}